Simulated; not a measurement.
{"formula": "ScGa2MoO6", "space_group": "C2/c", "property": "band gap and magnetic moments under pressure", "method": {"name": "r²SCAN+U (U = 2.7 eV on Mo), from cells of slightly less and more volume with the shape and atoms relaxed, at 0 K", "program": "dft", "known_error": "In our tests of r²SCAN on nine mostly stiff crystals without moments, the gap's dE/d ln V was on average 1.0 eV from the measured one and its dE/dP 7 meV per GPa, though a soft crystal's error per GPa can be many times that, and those tests say nothing of a magnet's slopes."}, "notes": ["The remaining notes are on the crystal's structure and ground state.", "The gap in r²SCAN+U may be too narrow, but a U on Mo or W can also open a gap in a crystal that is really a metal.", "r²SCAN+U can choose the wrong magnetic order, or give one to a crystal that really has none."], "values": {"gap_slope_with_pressure_meV_per_GPa": 13.2, "gap_slope_with_log_volume_eV": -2.23, "least_direct_gap_slope_with_log_volume_eV": -1.44, "log_moment_slope_with_log_volume": 0.1, "hydrostatic_bulk_modulus_GPa": 169}, "structure": {"cell": {"a": 9.707, "b": 9.162, "c": 5.419, "beta": 100.09}, "sites": [["Sc", "4e", 0, 0.0979, 0.25], ["Ga", "8f", 0.1907, 0.4101, 0.3021], ["Mo", "4e", 0, 0.729, 0.25], ["O", "8f", 0.1135, 0.0892, 0.6226], ["O", "8f", 0.1161, 0.2536, 0.1195], ["O", "8f", 0.1355, 0.4249, 0.6126]], "relaxed_in": "r²SCAN+U (U = 2.7 eV on Mo)", "starting_structure": "a calculated one from the Alexandria database"}, "ground_state": {"method": "r²SCAN+U", "program": "dft", "energy_above_hull_meV_per_atom": 13, "band_gap_eV": 2.59, "magnetic_order": "antiferromagnetic"}, "notes_on_the_results": {"notes": ["With 2% less and more volume (steps of 0.02 in ln V), and the shape and atoms relaxed, in the same magnetic order, the pressure changes by +3.52 and −3.25 GPa, which is a bulk modulus of 169 GPa. Each 1% of volume changes a by 0.43%, b by 0.31% and c by 0.27%, and the angles too.", "The r²SCAN+U gap changes by +45 meV when squeezed and by −44 meV when stretched, so dE/d ln V is −2.23 eV and dE/dP is 13.2 meV per GPa.", "The least direct gap changes by +29 meV when squeezed and by −29 meV when stretched, so its dE/d ln V is −1.44 eV and its dE/dP is 8.5 meV per GPa.", "The integral of the spin density's size, which is 0.31 μB per atom, changes by −0.19% when squeezed and by +0.20% when stretched, so d ln m/d ln V is 0.10."]}, "run_times": {"this_property": ["r²SCAN+U relaxation in a fixed cell, 7 runs (20 atoms, 180 k-points, spin-polarised): from 48 s (2 steps) to 1.9 min (5 steps) on 16 vCPUs (AMD EPYC), summing to 9.5 min.", "r²SCAN+U single point with band energies, 3 runs (20 atoms, 180 k-points, bands at 59 k-points, spin-polarised): 34 to 44 s each on 16 vCPUs (AMD EPYC), summing to 2.0 min.", "Together these used 3.1 vCPU-hours."]}}